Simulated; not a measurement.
{"formula": "CsGeB3O7", "space_group": "Pna2_1", "property": "relaxed structure and ground state", "method": {"name": "BLYP", "program": "dft", "in_general": "The crystal is relaxed with density functional theory in a plane-wave PAW code, using BLYP, a GGA functional, with spin. DFT starts from a learned potential's guess (PET-MAD or PET-OMat) where that lies near the starting structure, and from the starting structure too where the guess goes far. A few collinear magnetic orders are tried wherever a moment survives, and the relaxation keeps the starting symmetry unless such an order lowers it. All this is at 0 K, for perfectly ordered crystals, without zero-point energy, spin–orbit coupling, a Hubbard U or long-range dispersion forces."}, "values": {"volume_Å3_per_atom": 15.46, "density_g_per_cm3": 3.13, "formation_energy_eV_per_atom": -2.31, "band_gap_eV": 4.38, "least_direct_gap_eV": 4.38, "magnetic_order": "none"}, "structure": {"cell": {"a": 9.789, "b": 10.604, "c": 7.149}, "sites": [["Cs", "4a", -0.0018, 0.1851, 0], ["Ge", "4a", 0.2231, 0.386, 0.4874], ["B", "4a", 0.0566, 0.7056, 0.9574], ["B", "4a", 0.1654, 0.5581, 0.1891], ["B", "4a", 0.1799, 0.5069, 0.8591], ["O", "4a", 0.0936, 0.6643, 0.1492], ["O", "4a", 0.1062, 0.6109, 0.815], ["O", "4a", 0.1155, 0.8313, 0.9158], ["O", "4a", 0.0929, 0.2767, 0.4381], ["O", "4a", 0.1994, 0.5362, 0.3743], ["O", "4a", 0.2076, 0.4757, 0.0478], ["O", "4a", 0.2355, 0.4224, 0.7331]], "relaxed_in": "BLYP", "starting_structure": "a measured one from the Crystallography Open Database", "before_relaxation": {"space_group": "Pna2_1", "cell": {"a": 9.542, "b": 9.823, "c": 7.009}, "sites": [["Cs", "4a", 0.0035, 0.173, 0], ["Ge", "4a", 0.2301, 0.3904, 0.4883], ["B", "4a", 0.0394, 0.7178, 0.9548], ["B", "4a", 0.1524, 0.5646, 0.1914], ["B", "4a", 0.1749, 0.5109, 0.8611], ["O", "4a", 0.0742, 0.6744, 0.1482], ["O", "4a", 0.0919, 0.6163, 0.8131], ["O", "4a", 0.1014, 0.8522, 0.9145], ["O", "4a", 0.1125, 0.2635, 0.432], ["O", "4a", 0.1875, 0.5469, 0.3796], ["O", "4a", 0.2008, 0.4781, 0.0514], ["O", "4a", 0.2386, 0.4247, 0.7342]]}}, "measured": ["Measured at an unlisted temperature: a = 9.542 Å, b = 9.823 Å and c = 7.009 Å (Kong et al., Inorganic Chemistry, 2008; COD 4306484). The relaxed volume is 13.0% larger. In the measured cell, the relaxed fractional coordinates put every atom within 0.25 Å of its measured place."], "notes_on_the_results": {"notes": ["Relaxed CsGeB₃O₇: space group Pna2_1, 48 atoms in the primitive cell, 15.46 Å³ per atom, 3.13 g/cm³", "Neighbours: Cs has 11 O at 3.11 to 3.97 Å [2 more O at 4.16 to 4.23 Å]. Ge has 4 O (2 at 1.76 and 2 at 1.80 Å) [GeO₄ tetrahedron, angles 105 to 114°]. B1 has 4 O (3 at 1.48 and 1 at 1.51 Å). B2 and B3 have 3 O at 1.35 to 1.42 Å. O1 and O2 have 2 B at 1.35 to 1.51 Å (124° apart) and 1 Cs at 3.11 to 3.29 Å. O3 and O7 have 1 B at 1.38 to 1.48 Å, 1 Ge at 1.76 to 1.80 Å (B–O–Ge 126 to 138°) and 2 Cs (1 at 3.18 to 3.40 and 1 at 3.92 to 3.97 Å). O4 has 1 B at 1.48 Å, 1 Ge at 1.76 Å (B–O–Ge 128°) and 1 Cs at 3.41 Å. O5 has 1 B at 1.38 Å, 1 Ge at 1.80 Å (B–O–Ge 127°) and 2 Cs at 3.47 and 3.64 Å. O6 has 2 B at 1.40 and 1.42 Å (119° apart) and 2 Cs at 3.33 and 3.72 Å. The shortest Cs–B distance is 3.51 Å.", "Formation energy: −2.310 eV per atom, from bcc Cs (space group Im-3m), Ge (space group Fd-3m), α-rhombohedral B (space group R-3m) and O₂ molecules.", "Magnetism: no moments survive from a start with parallel spins.", "Band gap (BLYP): 4.38 eV, direct, at Γ."]}, "run_times": {"this_calculation": ["The learned potential PET-MAD, first guess at the structure, which DFT may not use (48 atoms): 22 s on 4 vCPUs (AMD EPYC).", "BLYP single point (48 atoms, 16 k-points, spin-polarised): 3.0 min on 4 vCPUs (Intel Xeon).", "BLYP single point (48 atoms, 54 k-points): 27 s on 16 vCPUs (AMD EPYC).", "BLYP relaxation, 2 runs (48 atoms, 16 k-points): 23 s (2 steps) and 86 s (8 steps) on 16 vCPUs.", "BLYP single point with band energies (48 atoms, 16 k-points, bands at 47 k-points): 78 s on 16 vCPUs (Intel Xeon).", "BLYP single point with band energies (48 atoms, 16 k-points, bands at 4 k-points): 1.7 min on 4 vCPUs (Intel Xeon).", "Together these used 77 vCPU-minutes."]}}